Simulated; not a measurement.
{"formula": "MgCu8", "space_group": "I4/mmm", "property": "relaxed structure and formation energy", "method": {"name": "r²SCAN", "program": "dft", "known_error": "On alloys and other crystals with few anions or none in our tests, it missed measured formation enthalpies by 0.05 eV per atom and volumes by 1.5% on average. Its competing phases and elements may have used any of our builds. Put on one zero, their energies agreed within 0.13 meV per atom in nine of ten, but about one magnetic run in fifty ended in another state."}, "notes": ["A learned potential took the relaxation's first steps, and DFT finished it. No distortion of lower symmetry was looked for, except any that an order of spins or orbitals brings, so the crystal may be unstable against one.", "The hull is built from a list of measured and predicted phases of these elements, in the same method. Most of those were relaxed by a learned potential and then loosely by DFT, which in a few left the potential's cell as it was.", "In our tests the cohesive energies of 22 transition metals missed by 0.4 eV per atom on average, and a compound carries its elements' errors in proportion.", "The states at the Fermi level are averaged over about 0.1 eV.", "A label such as Cu1 counts that element's sites, in the structure's order.", "The formation energy is relative to hcp Mg and fcc Cu.", "Our list of phases has no other structure of this formula, so none was compared."], "values": {"formation_energy_eV_per_atom": -0.008, "energy_above_hull_meV_per_atom": 34, "cohesive_energy_eV_per_atom": 3.66, "band_gap_eV": 0.0, "states_at_fermi_level_per_eV_per_atom": 0.28, "unenhanced_sommerfeld_coefficient_mJ_per_K2_per_mol_of_atoms": 0.66, "density_g_per_cm3": 8.14, "volume_Å3_per_atom": 12.07, "magnetic_order": "none", "dimensions_of_bonding": 3, "is_polar": false, "nearest_neighbours_Å": {"Cu–Cu": 2.5, "Mg–Cu": 2.61}, "neighbours": {"Mg": "12 Cu (4 at 2.61 and 8 at 2.62 Å) [cuboctahedron]", "Cu1": "10 Cu at 2.50 to 2.65 Å and 2 Mg at 2.62 Å [cuboctahedron]", "Cu2": "11 Cu at 2.50 to 2.60 Å and 1 Mg at 2.61 Å [cuboctahedron]"}, "shortest_distances_of_other_pairs_Å": {"Mg–Mg": 3.66}, "lowest_mixture_of_other_formulas": [{"formula": "Cu", "share_of_atoms": 0.667}, {"formula": "MgCu2", "space_group": "Fd-3m", "share_of_atoms": 0.333, "formation_energy_eV_per_atom": -0.126, "structure_is_from": "the Materials Project"}], "energy_above_that_mixture_meV_per_atom": 34}, "structure": {"cell": {"a": 7.71, "c": 3.656}, "sites": [["Mg", "2a", 0, 0, 0], ["Cu", "8h", 0.3279, 0.3279, 0], ["Cu", "8i", 0.3381, 0, 0]], "relaxed_in": "r²SCAN", "before_relaxation": {"source": "a calculated one from the Alexandria database", "space_group": "I4/mmm", "cell": {"a": 7.843, "c": 3.678}, "sites": [["Mg", "2a", 0, 0, 0], ["Cu", "8h", 0.328, 0.328, 0], ["Cu", "8i", 0.3375, 0, 0]]}}, "notes_on_the_results": {"notes": ["The relaxed crystal is itself among the listed phases, one from Alexandria.", "No lower state came from starting with parallel spins."]}, "run_times": {"relaxation_and_ground_state": ["The learned potential PET-MAD, first guess at the structure, which DFT may not use (9 atoms): 15 s on 4 vCPUs (AMD EPYC).", "r²SCAN single point, 5 runs (9 atoms): from 6 s (320 k-points, spin-polarised, light settings) to 19 s (1,029 k-points) on 4 vCPUs (AMD EPYC), summing to 52 s.", "r²SCAN relaxation (9 atoms, 360 k-points, 4 steps): 13 s on 4 vCPUs (AMD EPYC).", "r²SCAN relaxation (9 atoms, 1,029 k-points, 5 steps): 8 s on 16 vCPUs (AMD EPYC).", "r²SCAN single point with band energies (9 atoms, 375 k-points, bands at 229 k-points): 13 s on 16 vCPUs (AMD EPYC).", "Together these used 11 vCPU-minutes."]}}